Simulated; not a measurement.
{"formula": "Ba8Pd5Au", "space_group": "I-4", "property": "Bader charges", "method": {"name": "r²SCAN, with Bader's analysis of the density", "program": "our DFT code", "known_error": "In our tests on over 100 crystals, our DFT code's and VASP's mean charges of an element differed by 0.01 e in the median, and by about 0.3 e at most, in perchlorates, where our DFT code's match a calculation with all the electrons."}, "notes": ["A Bader charge is not an oxidation state: in a salt it's usually smaller, and in an alloy it also counts how the atoms share the space.", "Our own script averages the atoms' charges, and gives any maximum of the density on a bond between two like atoms of a non-metal or metalloid to those atoms.", "Electrons between the atoms, as in an electride, count as an atom's unless the density has a maximum there.", "The values leave out spin–orbit coupling."], "structure": {"cell": {"a": 9.887, "c": 9.804}, "sites": [["Ba", "8g", 0.0601, 0.3097, 0.9349], ["Ba", "8g", 0.0653, 0.1825, 0.3158], ["Pd", "2a", 0, 0, 0], ["Pd", "8g", 0.1277, 0.2482, 0.6259], ["Au", "2c", 0, 0.5, 0.25]], "relaxed_in": "r²SCAN", "starting_structure": "a calculated one from the Alexandria database"}, "values": {"mean_charges_e": {"Ba": 1.11, "Pd": -1.51, "Au": -1.38}, "mean_basin_volumes_Å3": {"Ba": 30.2, "Pd": 39.3, "Au": 41.3}}, "ground_state": {"method": "r²SCAN", "program": "our DFT code", "energy_above_hull_meV_per_atom": 17, "magnetic_order": "none"}, "run_times": {"this_property": ["Our DFT code, r²SCAN single point with Bader charges (14 atoms, 192 k-points): 56 s on 16 vCPUs (Intel Xeon)."]}}